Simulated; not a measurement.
{"formula": "BaMnO3", "space_group": "P6_3/mmc", "property": "band gap", "method": {"name": "HSE06, without phonons or spin–orbit coupling", "program": "dft", "known_error": "In our tests on 44 magnetic insulators of 3d metals, HSE06 missed the measured gap, mostly an edge of absorption, by 0.7 eV on average, and was usually too wide."}, "notes": ["Whether the gap is direct is judged in the zone of the magnetic cell, which is twice as large as the crystal's primitive cell and folds its bands.", "Excitations within a partly filled d shell can absorb light far below this gap.", "The remaining notes are on the crystal's structure and ground state.", "r²SCAN+U can choose the wrong magnetic order, or give one to a crystal that really has none."], "values": {"band_gap_eV": 3.88, "gap_type": "direct", "least_direct_gap_eV": 3.88, "sizes_of_the_largest_moments_within_atomic_spheres_μB": {"Mn": 2.57}}, "measured": ["Measured: ordered moment 1.31 μB (for Mn, 1.7 K, neutron powder diffraction)."], "structure": {"cell": {"a": 5.715, "c": 4.842}, "sites": [["Ba", "2c", "1/3", "2/3", 0.25], ["Mn", "2a", 0, 0, 0], ["O", "6h", 0.8517, 0.7034, 0.25]], "relaxed_in": "r²SCAN+U (U = 1.7 eV on Mn)", "starting_structure": "a measured one from the Crystallography Open Database"}, "ground_state": {"method": "r²SCAN+U", "program": "dft", "energy_above_hull_meV_per_atom": 0, "band_gap_eV": 2.75, "magnetic_order": "antiferromagnetic"}, "run_times": {"this_property": ["HSE06 single point (20 atoms, 32 k-points, spin-polarised): 1.9 min on 16 vCPUs (AMD EPYC)."]}}